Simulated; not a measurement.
{"material": "amorphous Hf₀.₈Al₀.₂O₁.₉ on monolayer MoSe₂", "family": "amorphous insulators on monolayer channels", "design": {"channel": "MoSe2", "host": "Hf", "guest": "Al", "share": 0.2, "nitrogen": 0}, "what": "one periodic stack of amorphous Hf₀.₈Al₀.₂O₁.₉ and monolayer MoSe₂, with two interfaces", "formula": "Al8Hf32Mo12H8O80Se24", "method": "A stack is periodic, with one perfect trigonal prismatic sheet of 12 formula units between the two faces of a film of the insulator. The film was melted and quenched alone by the learned potential PET-MAD, with every mass set to 25 u, and four hydrogens on each face, which extra anions balance (two H₂O in an oxide). Restraints kept it within 21 Å, the anions apart, and each hydrogen on an anion near its face. That potential, with D3's dispersion, laid the sheet on the film and set the stack's height. Then r²SCAN+rVV10 relaxed its atoms for up to about eight steps at Γ, and r²SCAN at one other k-point lined up the sheet and the film's middle by the potentials at their atoms. The insulator's edges are medians over 6 cells of the glass alone, which PET-MAD quenched and r²SCAN relaxed. They are from PBE0 with 1/ε∞ of exact exchange, in one snapshot of PET-MAD's zero-point and 300 K vibrations. The sheet is cut from the 2H crystal, as r²SCAN+rVV10 relaxes that. Its edges are the free sheet's in HSE06, each moved as spin–orbit coupling moves r²SCAN's. The code is our DFT code, but for the crystal, the spin–orbit shifts and the glass's ε∞, which are VASP's.", "check_against_measurements": {"summary": "This method failed its check, against 20 barriers for holes by photoemission on MoS₂ and WS₂ of one or more layers. A change of insulator was 1.31 eV off (root mean square), where 0.5 was allowed and predicting no change gives 1.28. The values were 1.0 eV off, and the worst, one each of TiO₂ and ZnO, 2.5 eV. Three changes of channel on silica were 0.95 eV off, against 0.57. Six conduction edges by internal photoemission were from 0.4 eV too low to 1.4 eV too high. These figures are from before hydrogen was tethered to the anions in the melt. The channel's gap, which the barrier for electrons subtracts, is unchecked, as are the density, the permittivity and the bonds.", "properties": {}}, "caveats": ["The barriers rest on the dipoles of the film's faces, which the potential and the assumed amount of hydrogen set, and the standard errors leave that out. The potential feels no long-range field, and nothing keeps a film unpolarised. So a stack's barriers are for the film's middle, between faces whose own can differ by 2 eV. An insulator that is grown on a sheet may meet it quite differently, and its screening of the sheet's gap isn't included.", "A stack has a gap if r²SCAN gives it over 0.3 eV at its one k-point. The others are averaged in, and the mean is unsound if they are the majority.", "By our own rule, a cell is partly crystallised if its cations' strongest Bragg peak is over half a perfect crystal's. Glassy ones have 0.15 to 0.4 of it, and some lie between.", "The hybrid's gaps of these glasses can miss those of real films by about 2 eV either way. Silica's is 9.9 eV against a measured 8.9 (Afanas'ev and Stesmans, 2000).", "The quick quench leaves defects in some films, such as molecules of water, or silicon with under four anions."], "this_stack": {"electron_barrier_ev": 2.897, "hole_barrier_ev": 1.694, "r2scan_gap_at_one_k_point_ev": 2.003}, "mean_of_all_stacks": {"electron_barrier_ev": 1.876, "hole_barrier_ev": 2.715, "percent_with_a_gap": 100.0}, "partly_crystallised": false, "strongest_bragg_peak_of_the_cations": 0.227, "closest_pair_across_without_hydrogen": {"atoms": "Se–O", "angstrom": 3.17}, "hydrogens_on_no_anion": 0, "oxygens_with_two_or_more_hydrogens": 2, "quench_ps": 13.8, "structure_from_learned_potential": {"lattice_angstrom": [[11.46, 0.0, 0.0], [-5.73, 9.924, 0.0], [0.0, 0.0, 24.312]], "sites_fractional": [["Mo", 0.1762, 0.6757, 0.0681], ["Se", 0.8416, 0.3418, 0.0003], ["Se", 0.8413, 0.342, 0.1357], ["Mo", 0.3413, 0.0087, 0.0688], ["Se", 0.0082, 0.6756, 1.0], ["Se", 0.0088, 0.6746, 0.1346], ["Mo", 0.1741, 0.1756, 0.0698], ["Se", 0.8396, 0.8416, 0.0009], ["Se", 0.8419, 0.8432, 0.1365], ["Mo", 0.3418, 0.5119, 0.0705], ["Se", 0.0095, 0.1761, 0.0009], ["Se", 0.0073, 0.176, 0.1372], ["Mo", 0.5079, 0.8424, 0.0693], ["Se", 0.1766, 0.5091, 0.0005], ["Se", 0.1735, 0.51, 0.1375], ["Mo", 0.5093, 0.343, 0.07], ["Se", 0.175, 0.0103, 0.0008], ["Se", 0.1739, 0.0076, 0.1369], ["Mo", 0.6737, 0.6754, 0.0696], ["Se", 0.3428, 0.3462, 0.004], ["Se", 0.3414, 0.3426, 0.1381], ["Mo", 0.8415, 0.0097, 0.0688], ["Se", 0.5074, 0.6756, 0.0013], ["Se", 0.509, 0.6776, 0.1383], ["Mo", 0.6738, 0.175, 0.0686], ["Se", 0.3426, 0.8429, 0.0006], ["Se", 0.3408, 0.8422, 0.1368], ["Mo", 0.8407, 0.5086, 0.068], ["Se", 0.5074, 0.1766, 0.0009], ["Se", 0.5078, 0.1746, 0.1372], ["Mo", 0.0078, 0.8425, 0.0682], ["Se", 0.6736, 0.5093, 0.0009], ["Se", 0.6765, 0.5099, 0.1375], ["Mo", 0.0094, 0.343, 0.0687], ["Se", 0.6742, 0.0085, 0.0007], ["Se", 0.6749, 0.0098, 0.1368], ["Hf", 0.1692, 0.6318, 0.5027], ["Hf", 0.4429, 0.6199, 0.5906], ["Hf", 0.4045, 0.6365, 0.3549], ["O", 0.3225, 0.8303, 0.498], ["Hf", 0.7554, 0.4152, 0.7079], ["Al", 0.8702, 0.1571, 0.3894], ["O", 0.2773, 0.0166, 0.5847], ["O", 0.5385, 0.9897, 0.4205], ["O", 0.4103, 0.7656, 0.6124], ["O", 0.3455, 0.5483, 0.7237], ["O", 0.5357, 0.6477, 0.419], ["O", 0.5711, 0.621, 0.7784], ["O", 0.7865, 0.2034, 0.5482], ["O", 0.0861, 0.2497, 0.7341], ["O", 0.9993, 0.8171, 0.6337], ["O", 0.0427, 0.706, 0.4671], ["Hf", 0.0382, 0.1155, 0.4751], ["O", 0.8668, 0.5247, 0.7858], ["O", 0.5672, 0.5879, 0.6469], ["Hf", 0.3955, 0.173, 0.6427], ["O", 0.8272, 0.7632, 0.7995], ["O", 0.0186, 0.2765, 0.6404], ["O", 0.4993, 0.0512, 0.6407], ["Hf", 0.321, 0.1675, 0.5115], ["Hf", 0.1149, 0.4251, 0.385], ["O", 0.7736, 0.9836, 0.3744], ["O", 0.3513, 0.342, 0.7855], ["O", 0.3861, 0.8084, 0.3382], ["Hf", 0.0691, 0.6119, 0.7667], ["O", 0.5702, 0.9898, 0.5387], ["O", 0.5387, 0.8219, 0.7249], ["O", 0.1268, 0.1258, 0.6484], ["O", 0.8043, 0.607, 0.5734], ["O", 0.2411, 0.2902, 0.4906], ["Al", 0.2075, 0.7175, 0.3616], ["O", 0.4917, 0.0348, 0.7623], ["Al", 0.9222, 0.3376, 0.509], ["O", 0.2698, 0.4604, 0.6247], ["Hf", 0.685, 0.8359, 0.774], ["Hf", 0.9321, 0.0947, 0.6839], ["O", 0.844, 0.6179, 0.6841], ["Al", 0.7863, 0.3091, 0.3216], ["Hf", 0.7007, 0.5603, 0.8123], ["Hf", 0.6506, 0.4605, 0.5212], ["O", 0.7982, 0.1964, 0.4443], ["Hf", 0.9393, 0.8054, 0.7282], ["O", 0.4259, 0.0906, 0.4728], ["O", 0.3133, 0.5652, 0.5186], ["O", 0.3513, 0.2743, 0.5822], ["O", 0.0173, 0.4532, 0.4501], ["O", 0.7815, 0.4343, 0.3629], ["Hf", 0.7316, 0.769, 0.3862], ["O", 0.2037, 0.561, 0.3235], ["O", 0.3506, 0.2973, 0.6868], ["Hf", 0.5886, 0.9575, 0.3473], ["O", 0.0402, 0.2156, 0.4063], ["O", 0.0254, 0.2604, 0.5256], ["O", 0.9284, 0.3, 0.343], ["Hf", 0.4009, 0.476, 0.4691], ["O", 0.2995, 0.4455, 0.3933], ["O", 0.5936, 0.7832, 0.33], ["O", 0.4625, 0.5317, 0.2916], ["O", 0.8932, 0.9593, 0.6087], ["O", 0.4012, 0.9612, 0.8648], ["O", 0.3516, 0.5305, 0.8576], ["O", 0.2918, 0.0545, 0.7102], ["Hf", 0.6937, 0.222, 0.6168], ["O", 0.5877, 0.316, 0.6571], ["Hf", 0.7656, 0.7348, 0.6223], ["O", 0.5322, 0.5477, 0.5348], ["O", 0.2458, 0.6386, 0.4184], ["O", 0.7755, 0.8132, 0.6975], ["O", 0.1358, 0.4894, 0.7774], ["O", 0.0231, 0.6428, 0.3578], ["O", 0.1681, 0.7293, 0.5791], ["O", 0.6651, 0.1397, 0.3157], ["Hf", 0.3022, 0.948, 0.7793], ["O", 0.1128, 0.0863, 0.5477], ["Hf", 0.6305, 0.1541, 0.4879], ["O", 0.2301, 0.8728, 0.3947], ["O", 0.6486, 0.7892, 0.5775], ["O", 0.0614, 0.5594, 0.687], ["Hf", 0.3708, 0.8948, 0.5779], ["O", 0.7285, 0.6458, 0.3282], ["Hf", 0.8791, 0.5379, 0.4331], ["O", 0.8476, 0.9867, 0.4925], ["Hf", 0.1481, 0.4309, 0.6975], ["O", 0.0148, 0.0014, 0.7353], ["O", 0.9707, 0.741, 0.2525], ["O", 0.9261, 0.8273, 0.3995], ["Al", 0.3699, 0.9349, 0.4401], ["O", 0.7738, 0.3846, 0.4866], ["O", 0.2992, 0.2436, 0.8855], ["Al", 0.0808, 0.8585, 0.4284], ["O", 0.005, 0.4959, 0.5497], ["O", 0.5705, 0.4704, 0.8689], ["Hf", 0.3812, 0.6542, 0.7987], ["O", 0.2382, 0.0674, 0.8137], ["Hf", 0.1614, 0.2768, 0.5862], ["O", 0.745, 0.0644, 0.6386], ["O", 0.1536, 0.024, 0.4565], ["O", 0.4798, 0.3479, 0.473], ["O", 0.2674, 0.7502, 0.7978], ["O", 0.552, 0.8139, 0.8311], ["O", 0.1063, 0.8041, 0.7514], ["Hf", 0.6079, 0.0167, 0.7088], ["O", 0.7338, 0.2313, 0.7062], ["Hf", 0.8713, 0.6059, 0.3067], ["O", 0.5809, 0.2513, 0.5531], ["Hf", 0.4749, 0.4777, 0.7161], ["O", 0.8191, 0.4237, 0.2638], ["O", 0.8349, 0.4142, 0.6299], ["Al", 0.0756, 0.9816, 0.6057], ["O", 0.6139, 0.4306, 0.7517], ["Hf", 0.9766, 0.6108, 0.6122], ["Al", 0.3946, 0.4041, 0.8537], ["Hf", 0.2142, 0.172, 0.7441], ["O", 0.7821, 0.032, 0.7462], ["Hf", 0.7503, 0.9861, 0.5606], ["O", 0.7421, 0.5845, 0.4557], ["H", 0.5606, 0.569, 0.2988], ["H", 0.8348, 0.4087, 0.2258], ["H", 0.0198, 0.8071, 0.225], ["H", 0.4555, 0.5501, 0.2532], ["H", 0.4667, 0.0527, 0.8744], ["H", 0.2628, 0.1306, 0.8475], ["H", 0.4547, 0.917, 0.8576], ["H", 0.3113, 0.2264, 0.923]]}, "structure_after_r2scan": {"lattice_angstrom": [[11.46, 0.0, 0.0], [-5.73, 9.924, 0.0], [0.0, 0.0, 24.312]], "sites_fractional": [["Mo", 0.2303, 0.6959, 0.068], ["Se", 0.897, 0.3632, 0.0001], ["Se", 0.8967, 0.3631, 0.1363], ["Mo", 0.3968, 0.0298, 0.0683], ["Se", 0.0635, 0.6962, 0.9995], ["Se", 0.0645, 0.6963, 0.1361], ["Mo", 0.2299, 0.1966, 0.0687], ["Se", 0.8963, 0.8632, 0.9998], ["Se", 0.8967, 0.8638, 0.1361], ["Mo", 0.3969, 0.5315, 0.0689], ["Se", 0.0638, 0.1971, 0.9999], ["Se", 0.0633, 0.1965, 0.1369], ["Mo", 0.564, 0.8633, 0.0683], ["Se", 0.2306, 0.5295, 0.9996], ["Se", 0.23, 0.5305, 0.1372], ["Mo", 0.5648, 0.3637, 0.0688], ["Se", 0.2302, 0.0297, 0.0001], ["Se", 0.2298, 0.0293, 0.1366], ["Mo", 0.7295, 0.6963, 0.0682], ["Se", 0.3993, 0.3662, 0.0017], ["Se", 0.3972, 0.3639, 0.1371], ["Mo", 0.8969, 0.0307, 0.0682], ["Se", 0.563, 0.6965, 0.9996], ["Se", 0.564, 0.6974, 0.137], ["Mo", 0.7294, 0.1959, 0.0683], ["Se", 0.3974, 0.863, 0.9999], ["Se", 0.3966, 0.8628, 0.1366], ["Mo", 0.8968, 0.5304, 0.0682], ["Se", 0.5631, 0.1968, 0.9999], ["Se", 0.5633, 0.196, 0.1369], ["Mo", 0.0635, 0.8629, 0.068], ["Se", 0.7301, 0.5299, 0.9998], ["Se", 0.7308, 0.531, 0.1369], ["Mo", 0.0645, 0.3636, 0.0685], ["Se", 0.7298, 0.0298, 0.9997], ["Se", 0.7302, 0.0301, 0.1367], ["Hf", 0.1577, 0.6261, 0.5033], ["Hf", 0.4238, 0.6098, 0.5909], ["Hf", 0.4026, 0.6335, 0.3581], ["O", 0.3155, 0.8227, 0.4972], ["Hf", 0.7311, 0.408, 0.7072], ["Al", 0.8664, 0.1745, 0.3883], ["O", 0.2791, 0.0173, 0.579], ["O", 0.5382, 0.9904, 0.4226], ["O", 0.3967, 0.7583, 0.6135], ["O", 0.3147, 0.5402, 0.7279], ["O", 0.5174, 0.6207, 0.4238], ["O", 0.5523, 0.6185, 0.7772], ["O", 0.7725, 0.1996, 0.5483], ["O", 0.0667, 0.2375, 0.7325], ["O", 0.98, 0.8084, 0.6324], ["O", 0.0356, 0.7056, 0.4684], ["Hf", 0.0206, 0.1102, 0.4729], ["O", 0.8439, 0.5238, 0.7828], ["O", 0.5448, 0.5795, 0.6486], ["Hf", 0.3784, 0.164, 0.6416], ["O", 0.8087, 0.7569, 0.7993], ["O", 0.9985, 0.2665, 0.6396], ["O", 0.4827, 0.0425, 0.6417], ["Hf", 0.3022, 0.1521, 0.5112], ["Hf", 0.1072, 0.4342, 0.3832], ["O", 0.7803, 0.0087, 0.3698], ["O", 0.3279, 0.3333, 0.7849], ["O", 0.3912, 0.808, 0.3399], ["Hf", 0.0471, 0.6012, 0.7667], ["O", 0.557, 0.9866, 0.539], ["O", 0.5212, 0.8137, 0.7288], ["O", 0.109, 0.1157, 0.6467], ["O", 0.7836, 0.5966, 0.5726], ["O", 0.2207, 0.273, 0.4901], ["Al", 0.2112, 0.7162, 0.3589], ["O", 0.4676, 0.017, 0.7638], ["Al", 0.9094, 0.33, 0.508], ["O", 0.2534, 0.4494, 0.6266], ["Hf", 0.6776, 0.836, 0.7751], ["Hf", 0.9108, 0.0849, 0.6837], ["O", 0.8175, 0.6104, 0.6818], ["Al", 0.7767, 0.3191, 0.3218], ["Hf", 0.6764, 0.5529, 0.811], ["Hf", 0.6305, 0.4496, 0.522], ["O", 0.7954, 0.205, 0.4466], ["Hf", 0.9183, 0.7937, 0.7277], ["O", 0.4125, 0.0838, 0.4705], ["O", 0.292, 0.5514, 0.5202], ["O", 0.3329, 0.2642, 0.5807], ["O", 0.0079, 0.4545, 0.4515], ["O", 0.7759, 0.4415, 0.3661], ["Hf", 0.711, 0.7213, 0.3948], ["O", 0.2112, 0.5645, 0.3212], ["O", 0.3335, 0.2881, 0.6859], ["Hf", 0.5953, 0.9634, 0.3495], ["O", 0.0324, 0.2265, 0.4081], ["O", 0.0101, 0.2519, 0.5261], ["O", 0.9225, 0.3138, 0.3418], ["Hf", 0.3771, 0.4585, 0.4706], ["O", 0.284, 0.4391, 0.3944], ["O", 0.599, 0.7808, 0.3465], ["O", 0.4674, 0.5484, 0.2932], ["O", 0.872, 0.9519, 0.6084], ["O", 0.3696, 0.9613, 0.8665], ["O", 0.3355, 0.53, 0.8547], ["O", 0.2739, 0.0446, 0.7095], ["Hf", 0.6791, 0.2151, 0.617], ["O", 0.5694, 0.3071, 0.6551], ["Hf", 0.7409, 0.7197, 0.6232], ["O", 0.5114, 0.534, 0.5364], ["O", 0.2402, 0.6364, 0.4186], ["O", 0.758, 0.8093, 0.6966], ["O", 0.0754, 0.4528, 0.7743], ["O", 0.0287, 0.6241, 0.3575], ["O", 0.1552, 0.7244, 0.5784], ["O", 0.6568, 0.1482, 0.3191], ["Hf", 0.278, 0.9382, 0.7788], ["O", 0.0932, 0.0705, 0.5456], ["Hf", 0.6195, 0.1525, 0.4875], ["O", 0.2271, 0.8674, 0.3933], ["O", 0.6292, 0.7784, 0.5761], ["O", 0.0481, 0.5627, 0.6852], ["Hf", 0.3595, 0.8879, 0.5772], ["O", 0.6998, 0.619, 0.3292], ["Hf", 0.8721, 0.538, 0.4354], ["O", 0.8294, 0.9772, 0.4917], ["Hf", 0.1211, 0.4204, 0.6977], ["O", 0.9947, 0.9905, 0.7332], ["O", 0.9649, 0.7495, 0.2559], ["O", 0.9172, 0.7714, 0.3858], ["Al", 0.3662, 0.9283, 0.4395], ["O", 0.7577, 0.3846, 0.4863], ["O", 0.2719, 0.2397, 0.8857], ["Al", 0.0747, 0.8468, 0.4242], ["O", 0.9881, 0.4897, 0.5495], ["O", 0.5467, 0.4618, 0.8679], ["Hf", 0.3814, 0.6668, 0.7993], ["O", 0.2146, 0.0598, 0.813], ["Hf", 0.1455, 0.2675, 0.5866], ["O", 0.7255, 0.0551, 0.6384], ["O", 0.1238, 0.0085, 0.4502], ["O", 0.4629, 0.3377, 0.4731], ["O", 0.2459, 0.7368, 0.7968], ["O", 0.55, 0.8178, 0.8342], ["O", 0.0858, 0.7967, 0.7511], ["Hf", 0.5876, 0.0083, 0.7093], ["O", 0.7099, 0.2227, 0.7069], ["Hf", 0.8761, 0.6238, 0.3147], ["O", 0.5675, 0.2468, 0.5526], ["Hf", 0.4444, 0.4699, 0.7175], ["O", 0.815, 0.4403, 0.2666], ["O", 0.8191, 0.4071, 0.6313], ["Al", 0.0401, 0.9699, 0.6046], ["O", 0.5891, 0.4254, 0.7497], ["Hf", 0.9611, 0.6032, 0.6113], ["Al", 0.3709, 0.3981, 0.8527], ["Hf", 0.194, 0.1626, 0.742], ["O", 0.7651, 0.0282, 0.7459], ["Hf", 0.7309, 0.9757, 0.5602], ["O", 0.7276, 0.5876, 0.4548], ["H", 0.5646, 0.5703, 0.2999], ["H", 0.8471, 0.4376, 0.2303], ["H", 0.9805, 0.8093, 0.2259], ["H", 0.4272, 0.4935, 0.2611], ["H", 0.4188, 0.0544, 0.8781], ["H", 0.2353, 0.1217, 0.8462], ["H", 0.438, 0.9348, 0.8607], ["H", 0.2816, 0.2241, 0.9236]]}, "definitions": "The barrier for holes is the channel's valence edge less the insulator's, and that for electrons is the insulator's conduction edge less the channel's. By our own rule, the glass's valence edge passes over one filled level for every 20 anions, which in oxides usually puts it 0.2 to 0.7 eV under the highest, and with nitrogen can put it further. Its conduction edge passes over up to as many empty levels that are spread over fewer than ten atoms.", "run_times": ["r²SCAN and HSE06 on the channel in our DFT code, 2 runs (3 to 12 atoms): 10 to 58 s each on 16 vCPUs (AMD EPYC).", "melt, quench and vibrations of the glass with PET-MAD, 6 runs (116 atoms): 1,861 to 2,797 s each on 4 vCPUs (AMD EPYC).", "r²SCAN relaxation of the glass in our DFT code, 6 runs (116 atoms): 190 to 754 s each on 16 vCPUs (AMD EPYC, Intel Xeon).", "levels of the glass in our DFT code, once with HSE06 and twice with dielectric-dependent PBE0, 6 runs (116 atoms): 586 to 992 s each on 16 vCPUs (AMD EPYC, Intel Xeon).", "melt and quench of the film with PET-MAD, 16 runs (128 atoms): 2,129 to 2,770 s each on 4 vCPUs (AMD EPYC).", "relaxation of the sheet on the film with PET-MAD and D3, 16 runs (164 atoms): 419 to 1,686 s each on 4 vCPUs (AMD EPYC).", "r²SCAN+rVV10 relaxation of the stack in our DFT code, 16 runs (164 atoms): 115 to 272 s each on 16 vCPUs (AMD EPYC)."]}